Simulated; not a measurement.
{"formula": "InP", "space_group": "F-43m", "property": "the elastic constants, and the bulk, shear and Young's moduli", "method": {"name": "small strains, starting from the crystal as relaxed in optB88-vdW", "program": "VASP 6.6.1", "run_in": "optB88-vdW", "as_run": ["VASP strained the relaxed crystal, in optB88-vdW."], "in_general": "The cell is strained slightly along each independent direction, its atoms are relaxed, and the elastic constants are read from the stresses, in the ground state's own method and magnetic order. The moduli are Hill's means for a dense polycrystal at 0 K. They say how a perfect crystal gives at first, and nothing of when it yields or breaks. Our DFT code, VASP or ABINIT gives the forces and stresses, and our own scripts fit the constants to them. Outside our DFT code they also relax the atoms, and they correct VASP's stress for its cutoff."}, "notes": ["VASP strained the relaxed crystal, in optB88-vdW."], "values": {"bulk_modulus_in_GPa": 60, "shear_modulus_in_GPa": 30, "Young's_modulus_in_GPa": 77}, "structure": {"cell": {"a": 5.95}, "sites": [["In", "4a", 0, 0, 0], ["P", "4c", 0.25, 0.25, 0.25]], "relaxed_in": "optB88-vdW", "starting_structure": "a measured one from the Crystallography Open Database"}, "notes_on_the_results": {"notes": ["Elastic constants in GPa (atoms relaxed under strains of about 1%): C₁₁ = 86.3, C₁₂ = 47.1, C₄₄ = 40.2.", "A polycrystal, by Hill's mean: bulk modulus 60.2 GPa, shear modulus 30.1 GPa, Young's modulus 77.4 GPa, Poisson's ratio 0.29."]}, "run_times": {"this_calculation": ["The learned potential PET-OMat, finite-difference Hessian to precondition DFT's relaxation, 2 runs (2 atoms): 11 s each on 4 vCPUs (AMD EPYC).", "VASP, optB88-vdW relaxation in a fixed cell for the elastic constants, 2 runs (2 atoms, 20×20×20 k-mesh, 2 steps): 2.4 to 7.1 min each on 16 vCPUs (AMD EPYC).", "Together these used 2.5 vCPU-hours."]}}